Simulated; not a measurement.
{"formula": "Ca3Mn3N5", "space_group": "P-1", "property": "altermagnetism and spin splitting", "method": {"name": "r²SCAN", "program": "dft", "known_error": "Its classing of a given order agreed with a second analysis for all 137 antiferromagnets in our tests, so it is as sure as the calculated order and structure."}, "notes": ["The remaining notes are on the crystal's structure and ground state.", "r²SCAN can choose the wrong magnetic order, or give one to a crystal that really has none."], "caution": "The crystal's structure or ground state is in some doubt; see the notes after the results.", "structure": {"cell": {"a": 5.728, "b": 6.801, "c": 8.321, "alpha": 106.86, "beta": 106.35, "gamma": 93.78}, "sites": [["Ca", "2i", 0.1458, 0.1792, 0.2001], ["Ca", "2i", 0.1652, 0.3735, 0.8798], ["Ca", "2i", 0.3046, 0.906, 0.5934], ["Mn", "2i", 0.2042, 0.452, 0.5691], ["Mn", "2i", 0.3839, 0.6374, 0.2782], ["Mn", "2i", 0.4021, 0.8206, 0.9699], ["N", "2i", 0.1085, 0.5529, 0.3729], ["N", "2i", 0.2789, 0.0279, 0.8917], ["N", "2i", 0.2084, 0.7251, 0.0734], ["N", "2i", 0.337, 0.2018, 0.5029], ["N", "2i", 0.4489, 0.6075, 0.7991]], "relaxed_in": "r²SCAN", "starting_structure": "a calculated one from the Alexandria database"}, "values": {"is_altermagnet": false, "largest_spin_moment_within_a_sphere_μB": 3.27}, "ground_state": {"method": "r²SCAN", "program": "dft", "energy_above_hull_meV_per_atom": 47, "magnetic_order": "antiferromagnetic"}, "notes_on_the_results": {"notes": ["In the calculated order, spins are opposed in all of the Mn3–Mn3 pairs at 2.46 Å and in all of the Mn1–Mn1 pairs at 2.52 Å. An element's sites are numbered as they come in the structure. The real crystal's pattern can be another.", "It isn't an altermagnet, since a translation takes one spin's atoms to the other's, which makes the two spins' bands the same at every k-point. None of the orders that were searched is one.", "The remaining notes are on the crystal's structure and ground state.", "The crystal's relaxation moved far from the starting structure.", "Calculated moments can open a gap as narrow as this crystal's in one that is really a metal, as r²SCAN's do in TaSe₂, though a real gap may also be wider."]}}